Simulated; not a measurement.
{"material": "AlN/In₀.₀₆₂₅Al₀.₆₂₅Ga₀.₃₁₂₅N on AlN(0001)", "family": "junctions of wurtzite nitrides and oxides", "design": {"substrate": "AlN", "face": "0001", "first": "AlN", "second": "In0.0625Al0.625Ga0.3125N"}, "junction": "AlN/In₀.₀₆₂₅Al₀.₆₂₅Ga₀.₃₁₂₅N on AlN(0001)", "substrate": "AlN", "face": "0001", "method": "VASP. Each layer is strained to the substrate's lattice and relaxed in r²SCAN+rVV10. Its band edges are HSE06's, plus the shift that spin–orbit coupling gives the valence edge in r²SCAN. A superlattice of the two, relaxed in r²SCAN, lines them up. An alloy's conduction edge is the centre of its lowest unfolded valley.", "check_against_measurements": {"summary": "Against ten measured wurtzite junctions, all with GaN or ZnO as one side, changes in the barrier for holes were worse than predicting none. That comes from ScAlN on GaN, which missed a second-hand value (Jin et al., 2020, as quoted by Lonergan et al., 2026) by 0.79 eV. Our DFT code gives the same barrier within 0.01, and the cause is unchecked. Scandium was left out of these rules after that was seen. The other nine missed by 0.07 on average, where their measured barriers average only 0.11 and none is over 0.25, so they miss the bar too. Of four barriers for electrons, two came out at about half the measured value, and one at over twice it. Larger barriers are unchecked, and the gaps weren't scored.", "properties": {"barrier for electrons": {"bar": "missed, with only four measured junctions against the six needed, which were 0.18 eV off on barriers that average 0.33", "least_change_taken_as_resolved": "0.35 eV"}, "barrier for holes": {"bar": "missed, with an error in a change of 0.25 eV, or 0.09 without one junction with scandium, where predicting no change has 0.17 and the bar is half of that", "least_change_taken_as_resolved": "0.35 eV"}}, "failed": {"barrier for holes, counting one junction with scandium, which was then left out of the family": "an error in a change of 0.25 eV, against a bar of 0.09 and 0.17 for predicting no change"}}, "limits": "The atoms are at rest and the interfaces abrupt. Each layer is taken as coherent and uniform, whether or not it could be grown so. This method's gaps are mostly too small, by up to about 0.3 eV in cubic III–V compounds, 0.5 in cubic II–VI ones and 0.9 in ZnO, so it can close a narrow gap that is really open. On this polar face the layers' polarisation gives them fields. The barriers are the steps at the interfaces, without those. An alloy's small cell can split its top valence bands without any strain, which lifts its valence edge. The small cell also mixes the valleys, so the conduction edge can lie 0.3 eV above the cell's lowest level, and is then uncertain by about 0.1. The line-up is the mean over two cuts of the alloy's cell, of which the first is shown.", "definition": "A barrier is the step in energy that a carrier meets in passing from the first layer into the second, as the mean of the superlattice's two interfaces. For electrons it is the second layer's conduction edge less the first's, and for holes the first layer's valence edge less the second's.", "barriers_eV": {"HSE06": {"electrons": -0.904, "holes": -0.426}, "HSE06 with spin–orbit coupling": {"electrons": -0.904, "holes": -0.428}}, "alignment_as_calculated": "of type I, with both carriers in the second layer", "fields_along_0001_in_the_superlattices_layers_MV_per_cm": [3.3, -3.5], "first_layer": {"material": "AlN", "cell": "four atoms", "unstrained_a_by_Vegards_law_A": 3.102, "mean_strain_in_plane_percent": 0.0, "strain_along_growth_axis_percent": 0.0, "mean_tensile_stress_in_plane_GPa": 0.0, "mean_bond_lengths_A": {"Al–N": 1.888}, "band_gap_eV": {"HSE06": 5.637, "HSE06 with spin–orbit coupling": 5.636}, "HSE06_valleys_above_conduction_edge_eV": {"Γ": [-0.0], "U": [0.67, 0.67, 0.67], "K": [0.71], "M": [1.55, 1.55, 1.55]}, "r2SCAN_splitting_of_top_two_valence_bands_eV": 0.223, "structure_before_relaxing": {"cell_A": [[3.102, 0.0, 0.0], [-1.551, 2.686, 0.0], [0.0, 0.0, 4.97]], "symbols": ["Al", "N", "Al", "N"], "positions_A": [[-0.0, 1.791, 1.242], [-0.0, 1.791, 3.106], [1.551, 0.895, 3.728], [1.551, 0.895, 0.621]]}, "structure_after_relaxing": {"cell_A": [[3.102, 0.0, 0.0], [-1.551, 2.686, 0.0], [0.0, 0.0, 4.97]], "symbols": ["Al", "N", "Al", "N"], "positions_A": [[0.0, 1.791, 1.226], [-0.0, 1.791, 3.123], [1.551, 0.895, 3.711], [1.551, 0.895, 0.638]]}}, "second_layer": {"material": "In0.0625Al0.625Ga0.3125N", "cell": "one special quasirandom structure of 32 atoms", "unstrained_a_by_Vegards_law_A": 3.154, "mean_strain_in_plane_percent": -1.65, "strain_along_growth_axis_percent": 1.03, "mean_tensile_stress_in_plane_GPa": -7.8, "mean_bond_lengths_A": {"Al–N": 1.88, "Ga–N": 1.936, "In–N": 2.076}, "band_gap_eV": {"HSE06": 4.307, "HSE06 with spin–orbit coupling": 4.305}, "HSE06_valleys_above_conduction_edge_eV": {"Γ": [0.0], "U": [1.34, 1.38, 1.34], "K": [1.65], "M": [2.25, 2.29, 2.26]}, "r2SCAN_splitting_of_top_two_valence_bands_by_strain_and_the_cells_low_symmetry_eV": 0.066, "structure_before_relaxing": {"cell_A": [[6.204, 0.0, 0.0], [-3.102, 5.373, 0.0], [0.0, 0.0, 10.268]], "symbols": ["Al", "N", "Al", "N", "Ga", "N", "Al", "N", "Al", "N", "Al", "N", "Ga", "N", "Al", "N", "Ga", "N", "Al", "N", "Ga", "N", "Al", "N", "Al", "N", "Ga", "N", "Al", "N", "In", "N"], "positions_A": [[-0.0, 1.791, 1.283], [-0.0, 1.791, 3.209], [1.551, 0.895, 3.85], [1.551, 0.895, 0.642], [-0.0, 1.791, 6.417], [-0.0, 1.791, 8.343], [1.551, 0.895, 8.984], [1.551, 0.895, 5.776], [-1.551, 4.477, 1.283], [-1.551, 4.477, 3.209], [-0.0, 3.582, 3.85], [-0.0, 3.582, 0.642], [-1.551, 4.477, 6.417], [-1.551, 4.477, 8.343], [-0.0, 3.582, 8.984], [-0.0, 3.582, 5.776], [3.102, 1.791, 1.283], [3.102, 1.791, 3.209], [4.653, 0.895, 3.85], [4.653, 0.895, 0.642], [3.102, 1.791, 6.417], [3.102, 1.791, 8.343], [4.653, 0.895, 8.984], [4.653, 0.895, 5.776], [1.551, 4.477, 1.283], [1.551, 4.477, 3.209], [3.102, 3.582, 3.85], [3.102, 3.582, 0.642], [1.551, 4.477, 6.417], [1.551, 4.477, 8.343], [3.102, 3.582, 8.984], [3.102, 3.582, 5.776]]}, "structure_after_relaxing": {"cell_A": [[6.204, 0.0, 0.0], [-3.102, 5.373, 0.0], [0.0, 0.0, 10.271]], "symbols": ["Al", "N", "Al", "N", "Ga", "N", "Al", "N", "Al", "N", "Al", "N", "Ga", "N", "Al", "N", "Ga", "N", "Al", "N", "Ga", "N", "Al", "N", "Al", "N", "Ga", "N", "Al", "N", "In", "N"], "positions_A": [[-0.001, 1.79, 1.265], [-0.002, 1.793, 3.179], [1.537, 0.899, 3.828], [1.52, 0.871, 0.63], [-0.0, 1.794, 6.426], [-0.0, 1.793, 8.405], [1.555, 0.888, 8.994], [1.535, 0.901, 5.703], [-1.526, 4.488, 1.323], [-1.505, 4.504, 3.209], [0.002, 3.576, 3.827], [0.004, 3.586, 0.643], [-1.527, 4.487, 6.394], [-1.428, 4.546, 8.325], [0.006, 3.595, 8.99], [0.034, 3.587, 5.712], [3.106, 1.759, 1.331], [3.105, 1.747, 3.27], [4.667, 0.897, 3.841], [4.687, 0.867, 0.619], [3.102, 1.766, 6.392], [3.1, 1.648, 8.33], [4.647, 0.88, 8.979], [4.669, 0.863, 5.724], [1.529, 4.489, 1.325], [1.505, 4.508, 3.206], [3.1, 3.595, 3.844], [3.102, 3.619, 0.866], [1.527, 4.489, 6.385], [1.423, 4.546, 8.261], [3.091, 3.588, 9.032], [3.069, 3.603, 5.809]]}}, "superlattice_before_relaxing": {"cell_A": [[6.204, 0.0, 0.0], [-3.102, 5.373, 0.0], [0.0, 0.0, 30.317]], "symbols": ["Al", "N", "Al", "N", "Al", "N", "Al", "N", "Al", "N", "Al", "N", "Al", "N", "Al", "N", "Al", "N", "Al", "N", "Al", "N", "Al", "N", "Al", "N", "Al", "N", "Al", "N", "Al", "N", "Al", "N", "Al", "N", "Al", "N", "Al", "N", "Al", "N", "Al", "N", "Al", "N", "Al", "N", "Al", "N", "Al", "N", "Ga", "N", "Al", "N", "Al", "N", "Al", "N", "Ga", "N", "Al", "N", "Ga", "N", "Al", "N", "Ga", "N", "Al", "N", "Al", "N", "Ga", "N", "Al", "N", "In", "N", "Al", "N", "Al", "N", "Al", "N", "Al", "N", "Ga", "N", "Al", "N", "Al", "N", "Ga", "N"], "positions_A": [[-0.0, 1.791, 1.226], [-0.0, 1.791, 3.123], [1.551, 0.895, 3.711], [1.551, 0.895, 0.638], [-0.0, 1.791, 6.196], [-0.0, 1.791, 8.093], [1.551, 0.895, 8.681], [1.551, 0.895, 5.608], [-0.0, 1.791, 11.166], [-0.0, 1.791, 13.063], [1.551, 0.895, 13.651], [1.551, 0.895, 10.578], [-1.551, 4.477, 1.226], [-1.551, 4.477, 3.123], [-0.0, 3.582, 3.711], [-0.0, 3.582, 0.638], [-1.551, 4.477, 6.196], [-1.551, 4.477, 8.093], [-0.0, 3.582, 8.681], [-0.0, 3.582, 5.608], [-1.551, 4.477, 11.166], [-1.551, 4.477, 13.063], [-0.0, 3.582, 13.651], [-0.0, 3.582, 10.578], [3.102, 1.791, 1.226], [3.102, 1.791, 3.123], [4.653, 0.895, 3.711], [4.653, 0.895, 0.638], [3.102, 1.791, 6.196], [3.102, 1.791, 8.093], [4.653, 0.895, 8.681], [4.653, 0.895, 5.608], [3.102, 1.791, 11.166], [3.102, 1.791, 13.063], [4.653, 0.895, 13.651], [4.653, 0.895, 10.578], [1.551, 4.477, 1.226], [1.551, 4.477, 3.123], [3.102, 3.582, 3.711], [3.102, 3.582, 0.638], [1.551, 4.477, 6.196], [1.551, 4.477, 8.093], [3.102, 3.582, 8.681], [3.102, 3.582, 5.608], [1.551, 4.477, 11.166], [1.551, 4.477, 13.063], [3.102, 3.582, 13.651], [3.102, 3.582, 10.578], [-0.001, 1.79, 16.176], [-0.002, 1.793, 18.089], [1.537, 0.899, 18.739], [1.52, 0.871, 15.54], [-0.0, 1.794, 21.336], [-0.0, 1.793, 23.315], [1.555, 0.888, 23.904], [1.535, 0.901, 20.614], [-1.526, 4.488, 16.234], [-1.505, 4.504, 18.12], [0.002, 3.576, 18.737], [0.004, 3.586, 15.554], [-1.527, 4.487, 21.305], [-1.428, 4.546, 23.236], [0.006, 3.595, 23.901], [0.034, 3.587, 20.623], [3.106, 1.759, 16.241], [3.105, 1.747, 18.18], [4.667, 0.897, 18.752], [4.687, 0.867, 15.529], [3.102, 1.766, 21.303], [3.1, 1.648, 23.24], [4.647, 0.88, 23.889], [4.669, 0.863, 20.635], [1.529, 4.489, 16.236], [1.505, 4.508, 18.116], [3.1, 3.595, 18.754], [3.102, 3.619, 15.777], [1.527, 4.489, 21.295], [1.423, 4.546, 23.171], [3.091, 3.588, 23.943], [3.069, 3.603, 20.719], [-0.001, 1.79, 26.447], [-0.002, 1.793, 28.36], [1.537, 0.899, 29.01], [1.52, 0.871, 25.811], [-1.526, 4.488, 26.505], [-1.505, 4.504, 28.391], [0.002, 3.576, 29.008], [0.004, 3.586, 25.825], [3.106, 1.759, 26.513], [3.105, 1.747, 28.452], [4.667, 0.897, 29.023], [4.687, 0.867, 25.8], [1.529, 4.489, 26.507], [1.505, 4.508, 28.387], [3.1, 3.595, 29.025], [3.102, 3.619, 26.048]]}, "superlattice_after_relaxing": {"cell_A": [[6.204, 0.0, 0.0], [-3.102, 5.373, 0.0], [0.0, 0.0, 30.317]], "symbols": ["Al", "N", "Al", "N", "Al", "N", "Al", "N", "Al", "N", "Al", "N", "Al", "N", "Al", "N", "Al", "N", "Al", "N", "Al", "N", "Al", "N", "Al", "N", "Al", "N", "Al", "N", "Al", "N", "Al", "N", "Al", "N", "Al", "N", "Al", "N", "Al", "N", "Al", "N", "Al", "N", "Al", "N", "Al", "N", "Al", "N", "Ga", "N", "Al", "N", "Al", "N", "Al", "N", "Ga", "N", "Al", "N", "Ga", "N", "Al", "N", "Ga", "N", "Al", "N", "Al", "N", "Ga", "N", "Al", "N", "In", "N", "Al", "N", "Al", "N", "Al", "N", "Al", "N", "Ga", "N", "Al", "N", "Al", "N", "Ga", "N"], "positions_A": [[0.001, 1.793, 1.218], [0.001, 1.793, 3.112], [1.552, 0.897, 3.712], [1.546, 0.897, 0.61], [0.001, 1.792, 6.204], [0.001, 1.791, 8.099], [1.552, 0.896, 8.698], [1.552, 0.897, 5.606], [0.001, 1.793, 11.19], [0.001, 1.794, 13.082], [1.548, 0.894, 13.682], [1.552, 0.896, 10.593], [-1.546, 4.481, 1.218], [-1.547, 4.48, 3.113], [0.001, 3.583, 3.714], [0.001, 3.58, 0.604], [-1.551, 4.478, 6.203], [-1.551, 4.478, 8.098], [0.001, 3.583, 8.695], [0.001, 3.583, 5.607], [-1.549, 4.477, 11.19], [-1.549, 4.476, 13.084], [0.0, 3.581, 13.689], [0.001, 3.583, 10.589], [3.103, 1.788, 1.212], [3.103, 1.789, 3.109], [4.653, 0.897, 3.711], [4.66, 0.897, 0.612], [3.103, 1.792, 6.204], [3.103, 1.792, 8.098], [4.653, 0.896, 8.698], [4.654, 0.897, 5.606], [3.102, 1.792, 11.194], [3.102, 1.792, 13.092], [4.657, 0.895, 13.68], [4.653, 0.896, 10.593], [1.547, 4.481, 1.218], [1.549, 4.48, 3.112], [3.103, 3.583, 3.705], [3.103, 3.586, 0.657], [1.552, 4.478, 6.203], [1.552, 4.478, 8.098], [3.103, 3.582, 8.698], [3.103, 3.583, 5.602], [1.551, 4.477, 11.19], [1.55, 4.476, 13.084], [3.102, 3.585, 13.685], [3.103, 3.582, 10.593], [-0.001, 1.792, 16.197], [-0.002, 1.791, 18.101], [1.539, 0.894, 18.716], [1.516, 0.876, 15.574], [-0.001, 1.792, 21.316], [-0.002, 1.792, 23.312], [1.553, 0.888, 23.898], [1.537, 0.896, 20.602], [-1.549, 4.477, 16.195], [-1.52, 4.494, 18.096], [0.002, 3.577, 18.711], [-0.0, 3.581, 15.591], [-1.526, 4.485, 21.295], [-1.429, 4.545, 23.237], [0.004, 3.593, 23.897], [0.035, 3.589, 20.61], [3.103, 1.789, 16.206], [3.104, 1.755, 18.159], [4.664, 0.891, 18.725], [4.688, 0.876, 15.57], [3.102, 1.761, 21.291], [3.099, 1.647, 23.241], [4.646, 0.88, 23.884], [4.665, 0.857, 20.621], [1.548, 4.478, 16.192], [1.518, 4.497, 18.088], [3.098, 3.591, 18.754], [3.102, 3.621, 15.579], [1.525, 4.487, 21.288], [1.42, 4.546, 23.172], [3.088, 3.588, 23.938], [3.068, 3.601, 20.723], [-0.0, 1.79, 26.452], [-0.0, 1.793, 28.381], [1.542, 0.898, 29.03], [1.517, 0.871, 25.815], [-1.525, 4.489, 26.504], [-1.501, 4.509, 28.397], [0.0, 3.579, 29.021], [0.004, 3.584, 25.833], [3.104, 1.756, 26.509], [3.104, 1.743, 28.457], [4.664, 0.898, 29.033], [4.688, 0.866, 25.807], [1.528, 4.489, 26.51], [1.503, 4.509, 28.401], [3.104, 3.594, 29.011], [3.102, 3.619, 26.055]]}, "run_times": ["r²SCAN+rVV10 relaxation of a strained layer in VASP, 2 runs (4 to 32 atoms): 98 to 947 s each on 16 vCPUs (Intel Xeon).", "r²SCAN and HSE06 levels of a strained layer in VASP, 2 runs (4 to 32 atoms): 66 to 1,730 s each on 16 vCPUs (AMD EPYC).", "r²SCAN levels of a strained layer, without and with spin–orbit coupling, in VASP, 2 runs (4 to 32 atoms): 37 to 575 s each on 16 vCPUs (Intel Xeon).", "r²SCAN relaxation of the superlattice in VASP, 2 runs (96 atoms): 926 to 2,193 s each on 60 vCPUs (AMD EPYC, Intel Xeon)."]}